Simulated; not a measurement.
{"material": "amorphous Hf₅₁Y₂₃Zr₁₅Si₁₁ oxynitride with 16% N", "family": "amorphous high-κ oxides", "design": {"base": "Hf", "second": "Zr", "second_percent": 15, "third": "Y", "third_percent": 23, "fourth": "Si", "fourth_percent": 11, "nitrogen": 16}, "nominal_atomic_percent": {"Hf": 18.58, "N": 10.17, "O": 53.4, "Si": 4.01, "Y": 8.38, "Zr": 5.46}, "method": "One cell of this glass, which learned potentials quenched from the melt and DFT then relaxed. One cell's values scatter about the glass's. Springs kept the hot anions from pairing. So fast a quench leaves more disorder than a real glass has, and the composition may really crystallise or unmix. VASP then calculated the cells in r²SCAN+rVV10 at one k-point, without spin. A cell counts as relaxed if no force is over 0.15 eV/Å. A learned potential proposes how the ions follow a strain or a field, and directions in which it slides are pinned. That can leave one cell's modulus a fifth too high. The moduli are Voigt's averages, an upper bound. Neighbours are counted within 1.32 times the cation's usual distance to its three nearest anions, and their means are over the cations. The mean bond length averages each kind of bond's median. The formation energy is from the elements' crystals and molecules, whose runs had their own cutoff and k-meshes, with no correction. The electrons' responses are plain r²SCAN's. The spectrum is of independent electrons on a finer mesh, with the empty bands raised by HSE06's shift. Tauc's line is fitted where α is 30,000 to 200,000 per cm, and no gap is given where it ends well below the cells' lowest transitions. The index is at 633 nm, from ε∞ in a finite field, with that spectrum's dispersion.", "check_against_measurements": {"summary": "Against measurements on dense films and bulk glasses of oxides and oxynitrides, this method's mean error, and its root-mean-square error in a change, were: density 1% low and 5% (45 cases); Young's modulus 18% low and 21% (29 cases); index 1% high and 3% (34 cases); dielectric constant κ 3% low and 37% (76 cases); Tauc gap 13% low and 23% (31 cases, and 1 with no value). Over amorphous materials of all sorts, they were 1% high and 2% for 50 bond lengths, and 1% high and 13% for 53 coordination numbers. No formation energy or thermal conductivity was compared.", "properties": {"density": {"bar": "met", "least_change_taken_as_resolved": "12%"}, "Young's modulus": {"bar": "missed, with an error in a change of 21% (23% among films), against a bar of 11% and 64% for predicting no change", "least_change_taken_as_resolved": "26%"}, "refractive index": {"bar": "missed, with an error in a change of 4.1% among films, against a bar of 3.5% and 19% for predicting no change", "least_change_taken_as_resolved": "7%"}, "dielectric constant κ": {"bar": "missed, with an error in a change of 37% (45% among films), against a bar of 15% and 90% for predicting no change", "least_change_taken_as_resolved": "57%"}, "Tauc gap": {"bar": "missed, with an error in a change of 23%, against a bar of 9% and 39% for predicting no change", "least_change_taken_as_resolved": "26%"}, "mean bond length": {"bar": "missed, with an error in a change of 2.7% among films, against a bar of 2% and 22% for predicting no change", "least_change_taken_as_resolved": "4%"}, "mean coordination number": {"bar": "missed, with an error in a change of 13% (15% among films), against a bar of 10% and 69% for predicting no change", "least_change_taken_as_resolved": "17%"}}}, "atoms_in_the_cell": {"Hf": 18, "N": 10, "O": 54, "Si": 4, "Y": 10, "Zr": 5}, "density_g_per_cm3": 7.557, "youngs_modulus_gpa": 161.151, "mean_coordination": 6.243, "mean_bond_length_angstrom": 2.157, "formation_energy_ev_per_atom": -3.373, "bulk_modulus_gpa": 139.094, "shear_modulus_gpa": 61.654, "failures": [], "structure_from_the_learned_potential": {"cubic_cell_side_angstrom": 10.775, "positions_angstrom": {"Hf": [[8.742, 4.478, 1.97], [3.59, 9.931, 6.066], [0.773, 5.081, 10.487], [10.209, 7.897, 0.493], [6.633, 2.153, 10.431], [7.706, 9.946, 9.623], [1.896, 5.056, 2.967], [9.517, 8.517, 6.728], [9.957, 0.653, 5.441], [6.905, 7.668, 2.016], [0.829, 9.832, 8.617], [1.511, 10.657, 0.745], [6.706, 4.891, 4.665], [2.645, 7.734, 0.714], [0.37, 2.445, 2.537], [1.354, 9.531, 3.73], [9.436, 4.587, 6.109], [7.007, 2.007, 3.309]], "N": [[2.701, 9.196, 2.194], [2.957, 5.461, 7.399], [4.981, 0.483, 6.872], [8.794, 6.622, 1.721], [3.76, 3.035, 6.104], [6.669, 8.927, 0.419], [1.201, 0.768, 9.672], [1.166, 8.875, 10.456], [8.162, 1.222, 9.347], [10.654, 8.809, 2.38]], "O": [[8.657, 5.18, 4.154], [5.963, 6.322, 3.364], [5.831, 0.339, 10.006], [5.721, 6.618, 0.598], [2.764, 9.64, 7.837], [9.48, 2.576, 5.669], [5.879, 2.745, 8.204], [3.435, 1.849, 8.499], [3.42, 0.333, 0.036], [9.132, 9.577, 0.251], [9.8, 4.01, 0.179], [0.962, 6.461, 1.229], [3.361, 6.276, 2.069], [7.588, 5.316, 6.623], [4.229, 8.597, 10.438], [5.17, 1.112, 3.37], [2.279, 1.432, 2.085], [6.792, 3.971, 2.716], [1.75, 3.749, 1.085], [10.585, 1.079, 1.06], [7.668, 8.115, 6.182], [2.64, 0.24, 4.688], [3.82, 3.86, 3.009], [6.744, 2.924, 5.152], [10.147, 6.388, 9.787], [7.209, 4.061, 0.18], [8.129, 8.609, 3.461], [2.326, 6.348, 9.837], [0.624, 4.634, 6.439], [0.896, 6.616, 3.981], [0.513, 0.727, 6.948], [2.879, 5.51, 4.842], [5.161, 5.512, 5.85], [0.704, 8.052, 7.38], [7.231, 7.08, 9.257], [5.576, 8.984, 3.051], [7.082, 1.09, 1.409], [1.557, 3.1, 4.07], [9.95, 6.677, 5.859], [9.025, 2.513, 2.636], [4.784, 2.52, 0.583], [8.413, 10.689, 6.516], [9.141, 3.669, 8.027], [3.864, 4.35, 9.919], [4.817, 6.641, 8.976], [2.399, 8.384, 5.126], [5.909, 8.98, 8.642], [1.239, 3.493, 9.25], [8.078, 0.507, 4.07], [9.532, 9.376, 8.55], [0.127, 0.602, 3.616], [10.395, 9.313, 5.119], [4.986, 8.53, 5.725], [10.681, 4.457, 2.68]], "Si": [[3.725, 4.769, 6.073], [3.519, 5.65, 8.976], [5.802, 7.746, 10.079], [4.615, 2.097, 7.335]], "Y": [[9.111, 10.57, 2.208], [10.161, 2.079, 9.831], [8.319, 5.223, 9.415], [4.106, 7.501, 3.824], [6.817, 9.673, 4.971], [1.576, 2.763, 7.2], [6.119, 7.075, 7.211], [5.102, 10.463, 1.453], [7.702, 2.004, 7.199], [5.049, 4.681, 1.335]], "Zr": [[9.728, 7.27, 3.54], [3.366, 2.093, 3.787], [4.296, 10.306, 9.062], [1.329, 6.593, 6.098], [2.936, 2.478, 10.479]]}}, "structure_relaxed_by_dft": {"cubic_cell_side_angstrom": 10.763, "positions_angstrom": {"Hf": [[8.724, 4.47, 1.971], [3.588, 9.916, 6.064], [0.769, 5.082, 10.494], [10.192, 7.902, 0.451], [6.607, 2.139, 10.428], [7.69, 9.923, 9.601], [1.89, 5.049, 2.972], [9.502, 8.51, 6.712], [9.927, 0.644, 5.417], [6.901, 7.661, 2.026], [0.82, 9.835, 8.601], [1.499, 10.656, 0.745], [6.702, 4.876, 4.663], [2.64, 7.726, 0.716], [0.367, 2.453, 2.53], [1.365, 9.548, 3.728], [9.437, 4.585, 6.09], [7.002, 2.001, 3.311]], "N": [[2.739, 9.189, 2.202], [2.956, 5.476, 7.389], [4.998, 0.476, 6.855], [8.786, 6.612, 1.718], [3.745, 3.028, 6.09], [6.665, 8.905, 0.413], [1.202, 0.785, 9.666], [1.169, 8.867, 10.44], [8.147, 1.22, 9.329], [10.657, 8.822, 2.358]], "O": [[8.656, 5.156, 4.15], [5.955, 6.298, 3.356], [5.833, 0.319, 10.011], [5.705, 6.612, 0.607], [2.755, 9.663, 7.829], [9.482, 2.572, 5.657], [5.864, 2.746, 8.201], [3.433, 1.832, 8.48], [3.41, 0.327, 0.033], [9.122, 9.589, 0.248], [9.783, 4.018, 0.178], [0.947, 6.475, 1.225], [3.351, 6.257, 2.057], [7.591, 5.306, 6.625], [4.218, 8.593, 10.426], [5.168, 1.092, 3.386], [2.271, 1.42, 2.089], [6.777, 3.955, 2.721], [1.753, 3.746, 1.098], [10.569, 1.108, 1.049], [7.658, 8.091, 6.157], [2.621, 0.267, 4.723], [3.834, 3.854, 3.027], [6.736, 2.912, 5.158], [10.139, 6.378, 9.755], [7.2, 4.043, 0.188], [8.124, 8.619, 3.444], [2.329, 6.332, 9.842], [0.632, 4.622, 6.428], [0.905, 6.608, 3.979], [0.487, 0.709, 6.951], [2.887, 5.516, 4.837], [5.168, 5.481, 5.86], [0.71, 8.063, 7.356], [7.235, 7.074, 9.247], [5.578, 8.963, 3.052], [7.073, 1.087, 1.416], [1.559, 3.116, 4.056], [9.943, 6.669, 5.856], [9.013, 2.509, 2.644], [4.768, 2.5, 0.587], [8.408, 10.652, 6.522], [9.151, 3.651, 8.019], [3.869, 4.336, 9.906], [4.819, 6.629, 8.972], [2.394, 8.394, 5.114], [5.898, 8.968, 8.627], [1.25, 3.504, 9.242], [8.082, 0.507, 4.084], [9.516, 9.336, 8.554], [0.129, 0.609, 3.607], [10.38, 9.296, 5.089], [4.977, 8.507, 5.717], [10.668, 4.464, 2.657]], "Si": [[3.721, 4.762, 6.07], [3.518, 5.64, 8.968], [5.795, 7.735, 10.076], [4.609, 2.087, 7.314]], "Y": [[9.096, 10.579, 2.194], [10.137, 2.097, 9.8], [8.309, 5.209, 9.408], [4.094, 7.489, 3.811], [6.798, 9.666, 4.971], [1.553, 2.745, 7.185], [6.117, 7.061, 7.203], [5.07, 10.439, 1.46], [7.694, 2.006, 7.193], [5.037, 4.673, 1.342]], "Zr": [[9.735, 7.293, 3.518], [3.373, 2.09, 3.799], [4.292, 10.296, 9.06], [1.336, 6.583, 6.094], [2.915, 2.471, 10.46]]}}, "run_times": ["melt and quench on the learned potential PET-MAD-S 1.6 (with VASP's single points, to correct its pressure), 6 runs (96 to 101 atoms): 5,274 to 13,722 s each on 4 vCPUs (AMD EPYC).", "r²SCAN+rVV10 relaxation in VASP, 6 runs (96 to 101 atoms): 282 to 709 s each on 16 vCPUs (AMD EPYC).", "r²SCAN response to a field in VASP, 4 runs (96 to 99 atoms): 1,644 to 2,134 s each on 16 vCPUs (AMD EPYC).", "r²SCAN+rVV10 force constants in VASP, 4 runs (96 to 99 atoms): 471 to 973 s each on 16 vCPUs (AMD EPYC, Intel Xeon).", "r²SCAN+rVV10 elastic constants in VASP, 6 runs (96 to 101 atoms): 1,096 to 2,461 s each on 16 vCPUs (AMD EPYC).", "HSE06 levels in VASP, 4 runs (96 to 99 atoms): 203 to 505 s each on 16 vCPUs (AMD EPYC).", "r²SCAN optical spectrum in VASP, 4 runs (96 to 99 atoms): 551 to 1,313 s each on 16 vCPUs (AMD EPYC, Intel Xeon)."]}